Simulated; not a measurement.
{"formula": "NbRhSn", "space_group": "F-43m", "property": "elastic stiffness", "method": {"name": "r²SCAN, from the stresses under strains of about 1% with the atoms relaxed, at 0 K", "program": "dft", "known_error": "In our tests of r²SCAN on semiconductors and insulators without moments, the bulk modulus was typically 6% from the measured one (167 crystals), and the shear modulus 4%, mostly too high (57)."}, "notes": ["The constants are the independent ones, in Voigt's notation.", "The first three moduli are a polycrystal's, as Hill's means of Reuss's and Voigt's bounds, and they give the sound speeds and the Debye temperature. The hydrostatic bulk modulus is a single crystal's, in the limit of zero pressure. The minimum conductivity is Cahill's estimate of what vibrations alone would carry in the same solid fully disordered, at high temperature, and isn't the crystal's.", "An elastically stable crystal can still have unstable vibrations.", "The values leave out spin–orbit coupling.", "The remaining notes are on the crystal's structure and ground state.", "In an intermetallic compound, boride, carbide or silicide of a transition metal, the gap in r²SCAN can be too wide as well as too narrow."], "caution": "The crystal's structure or ground state is in some doubt; see the notes after the results.", "values": {"bulk_modulus_GPa": 170, "shear_modulus_GPa": 70.8, "young_modulus_GPa": 186, "poisson_ratio": 0.32, "elastically_stable": true, "elastic_constants_GPa": {"C11": 259, "C12": 126, "C44": 73.5}, "density_g_per_cm3": 8.91, "hydrostatic_bulk_modulus_GPa": 170, "bulk_modulus_bounds_GPa": [170, 170], "shear_modulus_bounds_GPa": [70.7, 70.8], "universal_anisotropy_index": 0.01, "bulk_over_shear_modulus": 2.41, "young_moduli_along_x_y_z_GPa": [177, 177, 177], "linear_compressibilities_along_x_y_z_per_TPa": [1.96, 1.96, 1.96], "longitudinal_sound_speed_km_per_s": 5.45, "transverse_sound_speed_km_per_s": 2.82, "mean_sound_speed_km_per_s": 3.15, "debye_temperature_K": 349, "minimum_lattice_thermal_conductivity_W_per_m_K": 0.85}, "measured": ["Measured: density 9.06 g/cm³ (AgAsMg type, powder, X-ray density)."], "structure": {"cell": {"a": 6.165}, "sites": [["Nb", "4a", 0, 0, 0], ["Rh", "4c", 0.25, 0.25, 0.25], ["Sn", "4b", 0.5, 0.5, 0.5]], "relaxed_in": "r²SCAN", "starting_structure": "a calculated one from the Open Quantum Materials Database"}, "ground_state": {"method": "r²SCAN", "program": "dft", "energy_above_hull_meV_per_atom": 0, "magnetic_order": "none"}, "notes_on_the_results": {"notes": ["The remaining notes are on the crystal's structure and ground state.", "Learned potentials relaxed some other structures of this formula and put them higher, and DFT didn't calculate them, so one may still be lower."]}, "run_times": {"this_property": ["r²SCAN relaxation in a fixed cell for the elastic constants, 2 runs (3 atoms, 7×7×7 k-mesh): 12 s (3 steps) and 13 s (4 steps) on 4 vCPUs (AMD EPYC)."]}}